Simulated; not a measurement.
{"formula": "Sc3Ni4Sn4", "space_group": "Immm", "property": "relaxed structure and formation energy", "method": {"name": "r²SCAN", "program": "dft", "known_error": "On alloys and other crystals with few anions or none in our tests, it missed measured formation enthalpies by 0.05 eV per atom and volumes by 1.5% on average. Its competing phases and elements may have used any of our builds. Put on one zero, their energies agreed within 0.13 meV per atom in nine of ten, but about one magnetic run in fifty ended in another state."}, "notes": ["The values with spin–orbit coupling rest on a further run, with no atom moved. All the others leave it out.", "The hull is built from a list of measured and predicted phases of these elements, in the same method. Most of those were relaxed by a learned potential and then loosely by DFT, which in a few left the potential's cell as it was.", "In our tests the cohesive energies of 22 transition metals missed by 0.4 eV per atom on average, and a compound carries its elements' errors in proportion.", "The states at the Fermi level are averaged over about 0.1 eV.", "A label such as Sc1 counts that element's sites, in the structure's order.", "The formation energy is relative to hcp Sc (ferromagnetic in r²SCAN, unlike the real metal; the moments lower that metal by about 40 meV per Sc atom), ferromagnetic fcc Ni and grey Sn.", "r²SCAN puts grey tin, the reference for Sn, about 0.1 eV per atom too far below white tin, the metal (against the real difference in Mehl et al., arXiv:2010.07168). So a metal's formation energy can be about 0.1 eV too high for each Sn atom, as our fit to measured intermetallics also finds, with a wide scatter. That changes its energy above the hull only where elemental Sn is a competing phase."], "caution": "Some of these results are doubtful; see the notes after them.", "structure": {"cell": {"a": 4.43, "b": 3.379, "c": 26.451}, "sites": [["Sc", "2a", 0, 0, 0], ["Sc", "4j", 0.5, 0, 0.1484], ["Ni", "4i", 0, 0, 0.2629], ["Ni", "4j", 0.5, 0, 0.4049], ["Sn", "4i", 0, 0, 0.4459], ["Sn", "4j", 0.5, 0, 0.3099]], "relaxed_in": "r²SCAN", "before_relaxation": {"source": "a guess, made by putting other elements into a known structure and scaling its cell", "space_group": "Immm", "cell": {"a": 4.113, "b": 4.166, "c": 23.557}, "sites": [["Sc", "2a", 0, 0, 0], ["Sc", "4j", 0.5, 0, 0.15], ["Ni", "4i", 0, 0, 0.2485], ["Ni", "4j", 0.5, 0, 0.4004], ["Sn", "4i", 0, 0, 0.4482], ["Sn", "4j", 0.5, 0, 0.2991]]}}, "values": {"formation_energy_eV_per_atom": -0.425, "energy_above_hull_meV_per_atom": 152, "cohesive_energy_eV_per_atom": 4.4, "band_gap_eV": 0.0, "states_at_fermi_level_per_eV_per_atom": 0.57, "unenhanced_sommerfeld_coefficient_mJ_per_K2_per_mol_of_atoms": 1.35, "density_g_per_cm3": 7.08, "volume_Å3_per_atom": 18.0, "magnetic_order": "none", "formation_energy_with_spin_orbit_eV_per_atom": -0.425, "band_gap_with_spin_orbit_eV": 0.0, "states_at_fermi_level_with_spin_orbit_per_eV_per_atom": 0.57, "dimensions_of_bonding": 3, "is_polar": false, "nearest_neighbours_Å": {"Ni–Sn": 2.47, "Sc–Ni": 2.89}, "neighbours": {"Sc1": "4 Ni at 3.03 Å, 8 Sn at 3.13 Å and 2 Sc at 3.38 Å", "Sc2": "6 Ni (2 at 2.89 and 4 at 3.12 Å), 6 Sn (4 at 3.00 and 2 at 3.01 Å) and 2 Sc at 3.38 Å", "Ni1": "4 Sn (2 at 2.54 and 2 at 2.56 Å), 4 Ni at 2.87 Å and 2 Sc at 2.89 Å", "Ni2": "3 Sn (2 at 2.47 and 1 at 2.51 Å) and 6 Sc (2 at 3.03 and 4 at 3.12 Å)", "Sn1": "2 Ni at 2.47 Å (128° apart), 1 Sn at 2.86 Å and 6 Sc (2 at 3.01 and 4 at 3.13 Å)", "Sn2": "5 Ni (1 at 2.51, 2 at 2.54 and 2 at 2.56 Å) and 4 Sc at 3.00 Å"}, "lowest_mixture_of_other_formulas": [{"formula": "Sc3Ni4Sn3", "space_group": "P3m1", "share_of_atoms": 0.909, "formation_energy_eV_per_atom": -0.634, "structure_is_from": "our own calculations"}, {"formula": "Sn", "share_of_atoms": 0.091}], "energy_above_that_mixture_meV_per_atom": 152}, "notes_on_the_results": {"notes": ["DFT reaches this structure both by itself and after a learned potential has taken the relaxation's first steps. No distortion of lower symmetry was looked for, except any that an order of spins or orbitals brings, so the crystal may be unstable against one.", "The crystal's relaxation moved far from the starting structure.", "Another structure of this formula, one built by analogy with a form of Sc₃Ni₄Ge₄, in space group Immm too but with its atoms arranged differently, lies 79 meV per atom below the crystal. That structure has a formation energy of −0.504 eV per atom and 17.9 Å³ per atom, and is listed with 11 atoms in its primitive cell. On its own mesh of k-points, that structure's gap is zero in r²SCAN.", "No lower state came from starting with parallel or opposed spins."]}, "run_times": {"relaxation_and_ground_state": ["The learned potential PET-OMat, first guess at the structure, which DFT may not use (11 atoms): 11 s on 4 vCPUs (AMD EPYC).", "r²SCAN single point, 11 runs (11 atoms): from 15 s (192 k-points, light settings) to 36 s (192 k-points, spin-polarised, light settings) on 4 vCPUs, summing to 4.4 min.", "r²SCAN single point, 4 runs (22 atoms, spin-polarised, light settings): from 30 s (96 k-points) to 48 s (150 k-points) on 16 vCPUs (AMD EPYC), summing to 2.4 min.", "r²SCAN relaxation (11 atoms, 240 k-points, 6 steps): 16 s on 16 vCPUs (AMD EPYC).", "r²SCAN relaxation, 2 runs (11 atoms): 15 s (96 k-points, 2 steps) and 19 s (80 k-points, 8 steps) on 4 vCPUs.", "r²SCAN single point with band energies (11 atoms, 288 k-points, bands at 206 k-points): 18 s on 16 vCPUs (AMD EPYC).", "r²SCAN single point with density of states (11 atoms, 144 k-points, 1,152-point k-mesh for the density of states): 10 s on 16 vCPUs (AMD EPYC).", "r²SCAN+SOC single point with density of states (11 atoms, 144 k-points, 1,152-point k-mesh for the density of states): 37 s on 16 vCPUs (AMD EPYC).", "Together these used 81 vCPU-minutes."]}}